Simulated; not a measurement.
{"formula": "Ba2Pt4SnGe3", "space_group": "P-4m2", "property": "electric field gradients and quadrupole couplings", "method": {"name": "r²SCAN", "program": "dft", "known_error": "These runs use's own PAW data, which differ from the ground state's."}, "notes": ["The gradients are for atoms at rest. Vzz is the tensor's principal value of largest size. A coupling is the size of eQVzz/h, for the isotope's tabulated quadrupole moment Q (Stone, IAEA, INDC(NDS)-0833, 2021). A site's number counts its element's sites in the structure's order.", "Spin–orbit coupling is left out, which can move the gradients at and beside Pt and Sn. In our tests it moved some heavy elements' by next to nothing, and Bi's in Bi₂Se₃ by over half."], "caution": "Some of these results are doubtful; see the notes after them.", "structure": {"cell": {"a": 4.586, "c": 10.308}, "sites": [["Ba", "2g", 0, 0.5, 0.2461], ["Pt", "1a", 0, 0, 0], ["Pt", "1b", 0.5, 0.5, 0], ["Pt", "2g", 0, 0.5, 0.6335], ["Sn", "1c", 0.5, 0.5, 0.5], ["Ge", "1d", 0, 0, 0.5], ["Ge", "2g", 0, 0.5, 0.8852]], "relaxed_in": "r²SCAN", "starting_structure": "a calculated one from the Alexandria database"}, "values": {"sites": {"Ba": {"Vzz_1e21_V_per_m2": 2.75, "asymmetry": 0.32, "isotope": "137Ba", "quadrupole_coupling_size_MHz": 15.7, "highest_NQR_line_MHz": 7.99}, "Pt1": {"Vzz_1e21_V_per_m2": 18.2, "asymmetry": 0.0, "Vzz_axis": "along c"}, "Pt2": {"Vzz_1e21_V_per_m2": 17.7, "asymmetry": 0.0, "Vzz_axis": "along c"}, "Pt3": {"Vzz_1e21_V_per_m2": -5.72, "asymmetry": 0.12, "Vzz_axis": "along c (towards a neighbouring Ge)"}, "Sn": {"Vzz_1e21_V_per_m2": -14.1, "asymmetry": 0.0}, "Ge1": {"Vzz_1e21_V_per_m2": -7.8, "asymmetry": 0.0, "isotope": "73Ge", "quadrupole_coupling_size_MHz": 37.0, "highest_NQR_line_MHz": 6.16}, "Ge2": {"Vzz_1e21_V_per_m2": -2.86, "asymmetry": 0.02, "isotope": "73Ge", "quadrupole_coupling_size_MHz": 13.5, "highest_NQR_line_MHz": 2.26}}}, "ground_state": {"method": "r²SCAN", "program": "dft", "energy_above_hull_meV_per_atom": 56, "magnetic_order": "none"}, "notes_on_the_results": {"notes": ["By Löwdin's projections in the DFT code, Pt1's d orbitals hold 9.04 electrons, and dxy + dx²−y² − (dxz + dyz)/2 − dz² is −0.09, with z along the axis of Vzz; Pt2's d orbitals hold 9.04 electrons, and dxy + dx²−y² − (dxz + dyz)/2 − dz² is −0.08, with z along the axis of Vzz; Pt3's d orbitals hold 9.02 electrons, and dxy + dx²−y² − (dxz + dyz)/2 − dz² is −0.04, with z along the axis of Vzz. These counts move charge from anions to cations, so they compare only between sites with like neighbours, and to about 0.03 electron. A positive imbalance makes Vzz more positive, but uneven p orbitals, which aren't counted, often outweigh it.", "The gradient at Pt1, Pt2 and Pt3 is what is left of large parts that cancel.", "At Ba, Sn, Ge1 and Ge2, a coarser mesh of k-points may change the gradient by up to a quarter, or by 0.04 × 10²¹ V/m² where it is small.", "We haven't compared a gradient at Pt1, Pt2 and Pt3 with measurement, so the known error doesn't cover it."]}, "run_times": {"this_property": ["r²SCAN single point with electric field gradients (10 atoms, 1,800 k-points): 2.3 min on 4 vCPUs (Intel Xeon).", "r²SCAN single point with electric field gradients on a coarser k-mesh as a check (10 atoms, 968 k-points): 46 s on 4 vCPUs (Intel Xeon).", "r²SCAN single point (10 atoms, 384 k-points): 41 s on 4 vCPUs (AMD EPYC).", "Together these used 15 vCPU-minutes."]}}